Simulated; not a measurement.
{"formula": "Mg3HgTe4", "space_group": "P-43m", "property": "point defect", "of": {"defect": "N on Te's site"}, "method": {"name": "HSE06 supercell at one k-point, with the atoms held where r²SCAN+rVV10 left them after a search in PBEsol, and corrected for its size", "program": "VASP 6.6.1, with our DFT code for the band gap and the permittivities, and pydefect 0.10.1 for the correction", "known_error": "Only two deep acceptors' levels were checked, which were 0.06 and 0.13 eV deeper than measured; it binds localised holes less deeply than our study in r²SCAN, by up to 2 eV in the widest gaps."}, "notes": ["Charges from +3 to −1 were calculated, in a supercell of 48 atoms whose images lie 11.2 Å apart. There, at one mean-value k-point, away from Γ, VASP relaxed 18 defect structures with PBEsol, and then, with r²SCAN+rVV10, the best at each charge that the defect held. A relaxation stops, often at its first step in the second functional, once it is predicted to gain under 4 meV more in the first or 8 meV in the second, and that gain is counted. One that runs out of steps may have up to 50 meV left. The size correction (after Kumagai and Oba) uses a static permittivity of 10.0.", "Only the nearest neighbours are listed, so longer bonds may be left out.", "The remaining notes are on the crystal's structure and ground state.", "The gap in r²SCAN+rVV10 is typically 20 to 30% too narrow, by our tests.", "With spin–orbit coupling a gap in r²SCAN+rVV10 is usually too narrow, so it needn't be nearer the real one than the gap without."], "caution": "Some of these results are doubtful; see the notes after them.", "values": {"host_band_gap_eV": 1.99, "stable_charges": [3, 1, 0, -1], "transition_levels": [{"charges": "+3/+1", "above_valence_band_eV": 0.21, "below_conduction_band_eV": 1.77}, {"charges": "+1/0", "above_valence_band_eV": 0.5, "below_conduction_band_eV": 1.49}, {"charges": "0/-1", "above_valence_band_eV": 0.52, "below_conduction_band_eV": 1.46}]}, "structure": {"cell": {"a": 6.459}, "sites": [["Mg", "3c", 0, 0.5, 0.5], ["Hg", "1a", 0, 0, 0], ["Te", "4e", 0.2538, 0.2538, 0.2538]], "relaxed_in": "r²SCAN+rVV10", "starting_structure": "a calculated one, made by putting other elements into a structure from the Materials Project or the Crystallography Open Database and relaxing it with the learned potential PET-OMat"}, "ground_state": {"method": "r²SCAN+rVV10", "program": "our DFT code", "energy_above_hull_meV_per_atom": 10, "magnetic_order": "none"}, "notes_on_the_results": {"notes": ["VASP then ran HSE06 on six of the defect's structures and on the perfect cell, with the atoms held. Those are the states that were stable in r²SCAN or might become so, and the hybrid hasn't tested any other charge. The valence-band top is the perfect cell's highest level, moved by r²SCAN's step from its k-point to the true top, and the gap of 2.0 eV is HSE06's by our DFT code. These values leave out spin–orbit coupling, which narrows the ground state's gap by 0.24 eV.", "As the Fermi level rises through the gap, the defect's charge goes from +3 to +1, then 0, then −1. (+3/+1) lies 0.21 eV above the valence-band top and 1.77 eV below the conduction-band bottom. It takes more than one electron at once (negative U), and there the charge +2 lies 0.28 eV higher. (+1/0) lies 0.50 eV above the valence-band top and 1.49 eV below the conduction-band bottom. (0/−1) lies 0.52 eV above the valence-band top and 1.46 eV below the conduction-band bottom.", "Counting from the valence-band top, the study from r²SCAN+rVV10's energies, in the same gap, has (+3/+1) at 0.12 eV; (+1/0) unsettled at 0.17 eV; (0/−1) at 0.43 eV. That study's energy at a charge of 0 isn't plain r²SCAN's, whose self-interaction tends to spread a carrier. The trapped hole's energy is taken from its orbital, as calculated in the same structure without that carrier.", "At a charge of −1, it has 3 Mg at 2.04 Å and 1 Hg at 2.24 Å, where Te had 3 Mg at 2.78 Å and 1 Hg at 2.84 Å, and one Hg atom has moved 0.8 Å towards the defect's site. At a charge of 0, with one unpaired electron and 91% of the atoms' spin on one N, it has 3 Mg at 2.04 Å, where Te had 3 Mg at 2.78 Å and 1 Hg at 2.84 Å (of which 1 Hg is now 4.24 Å away), and lies 0.7 Å off the site. At a charge of +1, it has 3 Mg at 2.08 Å and 1 Te at 2.18 Å, where Te had 3 Mg at 2.78 Å and 1 Hg at 2.84 Å (of which 1 Hg is now 4.82 Å away), and lies 1.3 Å off the site, and one Te atom has moved 1.2 Å towards the defect's site. At a charge of +3, it has 1 Te at 2.07 Å and 3 Mg at 2.08 to 2.13 Å, where Te had 3 Mg at 2.78 Å and 1 Hg at 2.84 Å (of which 1 Hg is now 4.55 Å away), and lies 1.0 Å off the site, and one Te atom has moved 1.8 Å towards the defect's site, and two Te have formed a bond of 2.82 Å.", "With self-interaction taken out, the study in r²SCAN traps a hole 0.43 eV from the valence-band top, at a charge of 0. Methods can differ by half an eV or more on such a carrier, even on one structure.", "That near the valence-band top, and at so high a charge, (+3/+1) may not lie in the gap at all, given the error of the correction for the cell's size.", "The charge 0 is stable by only 0.01 eV, which is within this method's error, so it may not be stable at all."]}, "run_times": {"this_property": ["Our DFT code, r²SCAN single point, 2 runs (8 atoms): 6 s (128 k-points) and 9 s (32 k-points) on 4 vCPUs (AMD EPYC).", "Our DFT code, r²SCAN single point with band energies, 3 runs (8 atoms): from 5 s (32 k-points, bands at 4 k-points) to 6 s (5×5×5 k-mesh, bands at 4 k-points) on 4 vCPUs, summing to 17 s.", "Our DFT code, HSE06 single point (8 atoms, 32 k-points): 12 s on 16 vCPUs (AMD EPYC).", "Our DFT code, r²SCAN DFPT Γ-point phonons, permittivity and Born charges with their ground state (8 atoms, 54 k-points, further k-points of its own for the field's response): 3.1 min on 4 vCPUs (Intel Xeon Platinum 8488C).", "pydefect, finite-size charge corrections, 31 runs: 2 to 4 s each on 4 vCPUs (AMD EPYC), summing to 84 s.", "Its runs, timed or not, include those on the perfect crystal, and the semilocal search for the defect's structures."]}}